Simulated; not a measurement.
{"formula": "RbCrS2", "space_group": "R-3m", "property": "relaxed structure and formation energy", "method": {"name": "r²SCAN", "program": "dft", "known_error": "On compounds other than oxides and halides in our tests, it missed measured formation enthalpies by 0.06 eV per atom and volumes by 1.6% on average. Its competing phases and elements may have used any of our builds. Put on one zero, their energies agreed within 0.13 meV per atom in nine of ten, but about one magnetic run in fifty ended in another state."}, "notes": ["A learned potential took the relaxation's first steps, and DFT finished it. No distortion of lower symmetry was looked for, except any that an order of spins or orbitals brings, so the crystal may be unstable against one.", "The hull is built from a list of measured and predicted phases of these elements, in the same method. Most of those were relaxed by a learned potential and then loosely by DFT, which in a few left the potential's cell as it was.", "In our tests the cohesive energies of 22 transition metals missed by 0.4 eV per atom on average, and a compound carries its elements' errors in proportion.", "The formation energy is relative to bcc Rb, antiferromagnetic bcc Cr and orthorhombic S₈.", "r²SCAN can choose the wrong magnetic order, or give one to a crystal that really has none."], "caution": "Some of these results are doubtful; see the notes after them.", "values": {"formation_energy_eV_per_atom": -1.215, "energy_above_hull_meV_per_atom": 0, "cohesive_energy_eV_per_atom": 3.75, "band_gap_eV": 1.8, "gap_is_direct": false, "least_direct_gap_eV": 1.92, "density_g_per_cm3": 3.87, "volume_Å3_per_atom": 21.62, "magnetic_order": "ferromagnetic", "kind_of_order_is_decided_in_this_method": false, "net_moment_μB_per_formula_unit": 3.0, "dimensions_of_bonding": 3, "is_polar": false, "nearest_neighbours_Å": {"Cr–S": 2.46, "Rb–S": 3.24}, "neighbours": {"Rb": "6 S at 3.24 Å", "Cr": "6 S at 2.46 Å [CrS₆ octahedron, angles 84 to 96°]", "S": "3 Cr at 2.46 Å and 3 Rb at 3.24 Å"}, "shortest_distances_of_other_pairs_Å": {"Rb–Rb": 3.68, "Cr–Cr": 3.68}, "lowest_mixture_of_other_formulas": [{"formula": "RbCr3S5", "space_group": "C2/m", "share_of_atoms": 0.562, "formation_energy_eV_per_atom": -1.179, "structure_is_from": "the Materials Project"}, {"formula": "Rb4CrS4", "space_group": "P-43n", "share_of_atoms": 0.281, "formation_energy_eV_per_atom": -1.254, "structure_is_by_analogy": true}, {"formula": "Rb2CrS2", "space_group": "Ibam", "share_of_atoms": 0.156, "formation_energy_eV_per_atom": -1.131, "structure_is_by_analogy": true}], "energy_above_that_mixture_meV_per_atom": -22}, "structure": {"cell": {"a": 3.675, "c": 22.179}, "sites": [["Rb", "3a", 0, 0, 0], ["Cr", "3b", 0, 0, 0.5], ["S", "6c", 0, 0, 0.2231]], "relaxed_in": "r²SCAN", "before_relaxation": {"source": "a calculated one from the Alexandria database", "space_group": "R-3m", "cell": {"a": 3.705, "c": 22.044}, "sites": [["Rb", "3a", 0, 0, 0], ["Cr", "3b", 0, 0, 0.5], ["S", "6c", 0, 0, 0.2223]]}}, "notes_on_the_results": {"notes": ["Another state ties with parallel spins, which are shown by convention.", "Through its 6 S, Cr shares edges with 6 Cr. That count leaves out Rb.", "Another structure of this formula, one built by analogy with a form of RbCrSe₂, in space group R3m, lies 7 meV per atom above the crystal.", "The relaxed crystal is itself among the listed phases, one built by analogy with a form of KCrS₂.", "The magnetic order is undecided, since the lowest states are too close to rank with confidence.", "The gap depends on the order: in r²SCAN and on the same k-points, another state, with opposed spins and no net moment, has a gap that is 0.14 eV wider.", "The band gap is indirect, from a point near k = (0.13, 0, 1.22) to a point near k = (0.24, 0, 0.89). At their nearest, the two edges' k-points lie 0.23 Å⁻¹ apart. Both edges of the gap belong to the majority spin. The least direct gap within one spin lies at a point near k = (0.22, 0, 0.9). Here k is in the reciprocal axes of the conventional cell.", "Without a U, the gap in r²SCAN of a compound with moments on an open d shell can be several times too narrow."]}, "run_times": {"relaxation_and_ground_state": ["The learned potential PET-OMat, first guess at the structure, which DFT may not use (4 atoms): 8 s on 4 vCPUs (Intel Xeon).", "r²SCAN single point, 14 runs: from 5 s (4 atoms, 128 k-points, spin-polarised) to 28 s (8 atoms, 200 k-points, spin-polarised) on 4 vCPUs (Intel Xeon), summing to 2.8 min.", "r²SCAN single point (16 atoms, 64 k-points, spin-polarised, light settings): 8 s on 16 vCPUs (Intel Xeon).", "r²SCAN relaxation (4 atoms, 128 k-points, spin-polarised, 5 steps): 9 s on 4 vCPUs (Intel Xeon).", "r²SCAN single point with band energies, 4 runs (4 atoms, 400 k-points, spin-polarised): from 9 s to 25 s (both of those: bands at 19 k-points) on 4 vCPUs (Intel Xeon), summing to 64 s.", "Together these used 19 vCPU-minutes."]}}